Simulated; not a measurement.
{"formula": "RhSbS3", "space_group": "Pnma", "property": "lattice thermal conductivity", "of": {"temperature_K": 300}, "method": {"name": "the phonons' Boltzmann equation with three-phonon, four-phonon and isotope scattering, and wave-like tunnelling between branches, on forces from r²SCAN", "program": "The DFT code, phono3py 4.13 and FourPhonon 1.3, with our own scripts for the force constants", "known_error": "In our test of r²SCAN near 300 K on 44 crystals that are bonded in three dimensions, it lay typically 13% above single crystals' measured values and 50% above polycrystals', and one in ten was off by a factor of 2."}, "notes": ["The crystal is taken as perfectly ordered, and any mixing of its elements on one kind of site, as in a solid solution, would usually lower the conductivity, and greatly if their masses differ widely.", "The conductivity is a mean over directions, for the perfect lattice as it is at 0 K, whether or not that survives to this temperature.", "The force constants were fitted to the forces in 70 randomly displaced supercells, with Born charges found by perturbation theory with r²SCAN.", "The strongest bonds set the cubic forces' share, which says little of a loosely held atom.", "The carriers' medians are weighted by the heat that each mode carries, and that of the free path needn't be the product of the other two. These medians follow whichever modes still carry the heat, so more scattering can raise them.", "The carriers' speed along a direction is only its part that way, and the figures that name no direction are of the mean.", "Branches are counted from the lowest at each wavevector.", "The phonons' mesh has 325 wavevectors, and a listed mode's share of the heat is that of all its equivalent wavevectors together. The modes nearest Γ also stand for the longer waves that the mesh misses, so their shares, and those of the lowest frequencies, depend on the mesh.", "Tunnelling between branches is in the conductivity, and is left out of the shares of the heat and of the medians.", "Wavevectors q are in the reciprocal axes of the conventional cell.", "The values leave out spin–orbit coupling."], "caution": "The crystal's structure or ground state is in some doubt; see the notes after the results.", "structure": {"cell": {"a": 8.754, "b": 3.666, "c": 12.498}, "sites": [["Rh", "4c", 0.1637, 0.25, 0.048], ["Sb", "4c", 0.0108, 0.25, 0.6697], ["S", "4c", 0.1745, 0.25, 0.4948], ["S", "4c", 0.2989, 0.25, 0.2109], ["S", "4c", 0.4952, 0.25, 0.6014]], "relaxed_in": "r²SCAN", "starting_structure": "a calculated one from the Alexandria database"}, "values": {"conductivity_W_per_m_K": 5.2, "conductivity_by_axis_W_per_m_K": {"a": 2.3, "b": 11, "c": 2.0}, "isotopically_pure_conductivity_W_per_m_K": 5.3, "conductivity_in_100_nm_grains_W_per_m_K": 3.6, "conductivity_by_axis_within_one_100_nm_grain_W_per_m_K": {"a": 1.4, "b": 8.2, "c": 1.2}, "frequency_below_which_heat_is_carried_in_100_nm_grains_cm-1": {"50%": 87, "90%": 176}, "percent_of_heat_by_the_lowest_three_branches_in_100_nm_grains": 25, "lattice_thermal_diffusivity_mm2_per_s": 2.8, "isochoric_heat_capacity_MJ_per_m3_K": 1.86, "heat_carriers": {"median_free_path_nm": 23, "median_speed_km_per_s": 2.2, "median_lifetime_ps": 13, "percent_of_heat_capacity_that_carries_half_the_heat": 2.5}, "heat_carriers_along_the_best_direction": {"median_speed_km_per_s": 2.0, "median_lifetime_ps": 11, "percent_of_heat_capacity_that_carries_half_the_heat": 3.2}, "heat_carriers_along_the_worst_direction": {"median_speed_km_per_s": 1.5, "median_lifetime_ps": 25, "percent_of_heat_capacity_that_carries_half_the_heat": 0.26}, "frequency_below_which_heat_is_carried_cm-1": {"50%": 70, "90%": 166}, "percent_of_heat_by_frequency_cm-1": {"0 to 20": 6, "20 to 40": 25, "40 to 60": 15, "60 to 80": 9, "80 to 100": 13, "100 to 120": 8, "120 to 140": 6, "140 to 160": 5, "160 to 180": 6, "180 to 200": 2, "over 200": 4}, "percent_of_heat_by_branch": {"1": 14, "2": 15, "3": 12, "4": 3, "5": 4, "6": 4, "7 to 60": 47}, "modes_that_carry_the_most_heat": [{"branch": 3, "at": "q = (0, 1/13, 1/5)", "equivalent_wavevectors": 4, "frequency_cm-1": 41, "speed_km_per_s": 4.7, "lifetime_ps": 41, "percent_of_heat": 3.7}, {"branch": 3, "at": "q = (0, 1/13, 0)", "equivalent_wavevectors": 2, "frequency_cm-1": 37, "speed_km_per_s": 5.1, "lifetime_ps": 53, "percent_of_heat": 3.5}, {"branch": 2, "at": "q = (0, 1/13, 1/5)", "equivalent_wavevectors": 4, "frequency_cm-1": 26, "speed_km_per_s": 3.0, "lifetime_ps": 54, "percent_of_heat": 1.9}, {"branch": 1, "at": "q = (1/5, 1/13, 1/5)", "equivalent_wavevectors": 8, "frequency_cm-1": 26, "speed_km_per_s": 2.4, "lifetime_ps": 42, "percent_of_heat": 1.8}, {"branch": 2, "at": "q = (0, 1/13, 0)", "equivalent_wavevectors": 2, "frequency_cm-1": 23, "speed_km_per_s": 3.2, "lifetime_ps": 67, "percent_of_heat": 1.8}, {"branch": 1, "at": "q = (1/5, 1/13, 0)", "equivalent_wavevectors": 4, "frequency_cm-1": 25, "speed_km_per_s": 2.4, "lifetime_ps": 66, "percent_of_heat": 1.7}, {"branch": 1, "at": "q = (0, 1/13, 0)", "equivalent_wavevectors": 2, "frequency_cm-1": 16, "speed_km_per_s": 2.3, "lifetime_ps": 120, "percent_of_heat": 1.7}, {"branch": 2, "at": "q = (1/5, 0, 1/5)", "equivalent_wavevectors": 4, "frequency_cm-1": 26, "speed_km_per_s": 2.7, "lifetime_ps": 45, "percent_of_heat": 1.4}], "heat_capacity_weighted_anharmonic_linewidth_percent_of_frequency": 1.1, "cubic_forces_at_classical_thermal_displacements_percent_of_harmonic": 16, "four_phonon_percent_of_heat_carrying_phonons_scattering": 8, "tunnelling_percent_of_conductivity": 3}, "ground_state": {"method": "r²SCAN", "program": "dft", "energy_above_hull_meV_per_atom": 12, "magnetic_order": "none"}, "notes_on_the_results": {"notes": ["The conductivity would be 11% higher without four-phonon scattering, and 1% lower in the relaxation-time approximation.", "Our own correction for the longest sound waves, which phono3py's mesh samples poorly, gives 11% of the conductivity.", "The grains' walls are taken to scatter every phonon. The conductivity in grains includes 0.14 W/(m K) of tunnelling, which was calculated again with the walls' scattering added to the modes' widths. The values by axis within one grain include tunnelling.", "By the fitted force constants, the lowest optical mode at Γ is 49 cm⁻¹, moving the atoms mostly along b, with 44% of its kinetic energy on Sb, 31% on Rh and 25% on S; and the lowest mode of the waves that double the cell, at q = (0, 0, 1/2), is 29 cm⁻¹, moving the atoms mostly along b, with 42% of its kinetic energy on Sb, 31% on Rh and 28% on S. Under 40 cm⁻¹ the fit can be off by tens of cm⁻¹, and can hide a weak instability. A mode can be low because its atoms are heavy, so these shares needn't show which atom is held most loosely.", "A separate calculation of its harmonic spectrum, by frozen waves, found no imaginary mode at its own wavevectors.", "The remaining notes are on the crystal's structure and ground state.", "Without spin–orbit coupling, a narrow gap in r²SCAN of a compound of Sb, Te, Hg or Tl can be too wide as well as too narrow."]}, "run_times": {"this_property": ["Drawing of randomly displaced supercells: 1 s on 4 vCPUs (AMD EPYC).", "r²SCAN single point, 74 runs: from 7 s (60 atoms, 2×2×2 k-mesh) to 1.7 min (100 atoms, 2×2×2 k-mesh) on 16 vCPUs, summing to 38 min.", "r²SCAN DFPT permittivity and Born charges with their ground state (20 atoms, 60 k-points, further k-points of its own for the field's response): 56 s on 16 vCPUs (AMD EPYC).", "phono3py and FourPhonon, phonon Boltzmann transport with three-phonon scattering and randomly sampled four-phonon processes, after a fit of force constants to given forces (20 atoms, 325 three-phonon q-points): 3.9 min on 16 vCPUs (Intel Xeon).", "Together these used 11 vCPU-hours."]}}